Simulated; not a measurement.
{"formula": "Li4Ni2(HPO4)3(PO4)", "space_group": "P1", "property": "electric field gradients and quadrupole couplings", "method": {"name": "r²SCAN+U (U = 2.4 eV on Ni)", "program": "our DFT code", "known_error": "In our tests on 74 crystals, none a known magnet or with a U, 83 quadrupole couplings lay typically 10% from the measured ones, but small ones can be far off, and in four salts with nearly degenerate d orbitals Fe's Mössbauer splittings were mostly 1.6 to 3 times too large."}, "notes": ["The gradients are for atoms at rest. Vzz is the tensor's principal value of largest size. A coupling is the size of eQVzz/h, for the isotope's tabulated quadrupole moment Q (Stone, IAEA, INDC(NDS)-0833, 2021). A site's number counts its element's sites in the structure's order.", "The gradients are those of the magnetic state, whose order, uneven filling of the orbitals or slight distortion can give a site a gradient or an asymmetry that the structure's symmetry forbids. Where it makes a site's atoms differ, the largest is given. An NQR line leaves out the hyperfine field of that order, which would split it.", "Our tests had no ²H. Where water or a CH₃, NH₃ or NH₄ group turns, a measured coupling is an average, and can be far smaller.", "The remaining notes are on the crystal's structure and ground state.", "In our tests on oxides of divalent Mn or Ni, the gap in r²SCAN with a U was mostly too narrow, by up to 1.8 eV.", "r²SCAN+U can choose the wrong magnetic order, or give one to a crystal that really has none."], "caution": "Some of these results are doubtful; see the notes after them.", "structure": {"cell": {"a": 4.876, "b": 7.432, "c": 8.025, "alpha": 90.96, "beta": 91.69, "gamma": 101.6}, "sites": [["Li", "1a", 0, 0, 0], ["Li", "1a", 0.2308, 0.319, 0.747], ["Li", "1a", 0.4846, 0.4704, 0.2207], ["Li", "1a", 0.7598, 0.8433, 0.5262], ["Ni", "1a", 0.1181, 0.1572, 0.3732], ["Ni", "1a", 0.6243, 0.6565, 0.8748], ["H", "1a", 0.0734, 0.6342, 0.4701], ["H", "1a", 0.1613, 0.6721, 0.2314], ["H", "1a", 0.584, 0.1396, 0.8602], ["P", "1a", 0.2555, 0.9128, 0.7196], ["P", "1a", 0.5009, 0.9063, 0.2025], ["P", "1a", 0.7355, 0.4098, 0.5429], ["P", "1a", 0.9892, 0.3939, 0.0237], ["O", "1a", 0.0165, 0.82, 0.8241], ["O", "1a", 0.0774, 0.3572, 0.2036], ["O", "1a", 0.1573, 0.9579, 0.5463], ["O", "1a", 0.2379, 0.4953, 0.9292], ["O", "1a", 0.2753, 0.0191, 0.1823], ["O", "1a", 0.3518, 0.7095, 0.2764], ["O", "1a", 0.3822, 0.1019, 0.8105], ["O", "1a", 0.4797, 0.7944, 0.6981], ["O", "1a", 0.5033, 0.3291, 0.4182], ["O", "1a", 0.6193, 0.4552, 0.7098], ["O", "1a", 0.6187, 0.861, 0.0359], ["O", "1a", 0.7302, 0.9809, 0.3304], ["O", "1a", 0.7753, 0.5234, 0.0504], ["O", "1a", 0.8704, 0.6064, 0.4649], ["O", "1a", 0.8652, 0.2143, 0.9311], ["O", "1a", 0.9664, 0.3014, 0.5611]], "relaxed_in": "r²SCAN+U (U = 2.4 eV on Ni)", "starting_structure": "a calculated one from the Alexandria database"}, "values": {"sites": {"Li1": {"Vzz_1e21_V_per_m2": 0.132, "asymmetry": 0.61, "Vzz_axis": "at 83° to its shortest bond (to O)", "isotope": "7Li", "quadrupole_coupling_size_MHz": 0.128, "highest_NQR_line_MHz": 0.068}, "Li2": {"Vzz_1e21_V_per_m2": -0.116, "asymmetry": 0.69, "Vzz_axis": "at 16° to its shortest bond (to O)", "isotope": "7Li", "quadrupole_coupling_size_MHz": 0.112, "highest_NQR_line_MHz": 0.06}, "Li3": {"Vzz_1e21_V_per_m2": -0.158, "asymmetry": 0.79, "Vzz_axis": "at 43° to its shortest bond (to O)", "isotope": "7Li", "quadrupole_coupling_size_MHz": 0.153, "highest_NQR_line_MHz": 0.084}, "Li4": {"Vzz_1e21_V_per_m2": -0.141, "asymmetry": 0.81, "Vzz_axis": "at 46° to its shortest bond (to O)", "isotope": "7Li", "quadrupole_coupling_size_MHz": 0.137, "highest_NQR_line_MHz": 0.076}, "Ni1": {"Vzz_1e21_V_per_m2": -1.31, "asymmetry": 0.87, "isotope": "61Ni", "quadrupole_coupling_size_MHz": 5.13, "highest_NQR_line_MHz": 2.87}, "Ni2": {"Vzz_1e21_V_per_m2": 2.88, "asymmetry": 0.87, "isotope": "61Ni", "quadrupole_coupling_size_MHz": 11.3, "highest_NQR_line_MHz": 6.31}, "H1": {"Vzz_1e21_V_per_m2": 3.98, "asymmetry": 0.07, "isotope": "2H", "quadrupole_coupling_size_MHz": 0.275, "highest_NQR_line_MHz": 0.211}, "H2": {"Vzz_1e21_V_per_m2": 3.93, "asymmetry": 0.07, "isotope": "2H", "quadrupole_coupling_size_MHz": 0.271, "highest_NQR_line_MHz": 0.208}, "H3": {"Vzz_1e21_V_per_m2": 1.88, "asymmetry": 0.14, "isotope": "2H", "quadrupole_coupling_size_MHz": 0.13, "highest_NQR_line_MHz": 0.102}, "P1": {"Vzz_1e21_V_per_m2": 2.62, "asymmetry": 0.56}, "P2": {"Vzz_1e21_V_per_m2": 5.3, "asymmetry": 0.27}, "P3": {"Vzz_1e21_V_per_m2": 5.07, "asymmetry": 0.28}, "P4": {"Vzz_1e21_V_per_m2": 1.9, "asymmetry": 0.67}, "O1": {"Vzz_1e21_V_per_m2": 9.8, "asymmetry": 0.15, "isotope": "17O", "quadrupole_coupling_size_MHz": 6.07, "highest_NQR_line_MHz": 1.81}, "O2": {"Vzz_1e21_V_per_m2": 8.55, "asymmetry": 0.51, "isotope": "17O", "quadrupole_coupling_size_MHz": 5.29, "highest_NQR_line_MHz": 1.52}, "O3": {"Vzz_1e21_V_per_m2": 9.26, "asymmetry": 0.17, "isotope": "17O", "quadrupole_coupling_size_MHz": 5.73, "highest_NQR_line_MHz": 1.71}, "O4": {"Vzz_1e21_V_per_m2": 9.97, "asymmetry": 0.16, "isotope": "17O", "quadrupole_coupling_size_MHz": 6.17, "highest_NQR_line_MHz": 1.84}, "O5": {"Vzz_1e21_V_per_m2": 8.95, "asymmetry": 0.26, "isotope": "17O", "quadrupole_coupling_size_MHz": 5.54, "highest_NQR_line_MHz": 1.64}, "O6": {"Vzz_1e21_V_per_m2": 12.6, "asymmetry": 0.94, "isotope": "17O", "quadrupole_coupling_size_MHz": 7.81, "highest_NQR_line_MHz": 2.09}, "O7": {"Vzz_1e21_V_per_m2": 11.6, "asymmetry": 0.7, "isotope": "17O", "quadrupole_coupling_size_MHz": 7.18, "highest_NQR_line_MHz": 2.0}, "O8": {"Vzz_1e21_V_per_m2": 9.23, "asymmetry": 0.87, "isotope": "17O", "quadrupole_coupling_size_MHz": 5.71, "highest_NQR_line_MHz": 1.54}, "O9": {"Vzz_1e21_V_per_m2": 9.46, "asymmetry": 0.38, "isotope": "17O", "quadrupole_coupling_size_MHz": 5.86, "highest_NQR_line_MHz": 1.71}, "O10": {"Vzz_1e21_V_per_m2": 11.1, "asymmetry": 0.46, "isotope": "17O", "quadrupole_coupling_size_MHz": 6.85, "highest_NQR_line_MHz": 1.98}, "O11": {"Vzz_1e21_V_per_m2": 11.0, "asymmetry": 0.42, "isotope": "17O", "quadrupole_coupling_size_MHz": 6.78, "highest_NQR_line_MHz": 1.97}, "O12": {"Vzz_1e21_V_per_m2": 9.45, "asymmetry": 0.42, "isotope": "17O", "quadrupole_coupling_size_MHz": 5.85, "highest_NQR_line_MHz": 1.7}, "O13": {"Vzz_1e21_V_per_m2": -10.1, "asymmetry": 0.92, "isotope": "17O", "quadrupole_coupling_size_MHz": 6.28, "highest_NQR_line_MHz": 1.68}, "O14": {"Vzz_1e21_V_per_m2": 12.9, "asymmetry": 0.88, "isotope": "17O", "quadrupole_coupling_size_MHz": 7.96, "highest_NQR_line_MHz": 2.15}, "O15": {"Vzz_1e21_V_per_m2": 8.67, "asymmetry": 0.29, "isotope": "17O", "quadrupole_coupling_size_MHz": 5.36, "highest_NQR_line_MHz": 1.58}, "O16": {"Vzz_1e21_V_per_m2": 8.95, "asymmetry": 0.24, "isotope": "17O", "quadrupole_coupling_size_MHz": 5.54, "highest_NQR_line_MHz": 1.64}}}, "ground_state": {"method": "r²SCAN+U", "program": "our DFT code", "energy_above_hull_meV_per_atom": 47, "magnetic_order": "antiferromagnetic"}, "notes_on_the_results": {"notes": ["The gradient at Ni1 and Ni2 is less sure than the known error says. In our repeats of gradients over 0.3 × 10²¹ V/m² that passed our other checks, our DFT code's and VASP's sizes differed by over a quarter at 17 of 48 sites of Ni and 12 of 44 of Ir, against 4% of all others.", "Where the asymmetry is near 1, Vzz's sign and axis say little.", "The remaining notes are on the crystal's structure and ground state.", "The electrons with a U may settle in several states, and this is the lowest that a search found in this cell."]}, "run_times": {"this_property": ["Our DFT code, r²SCAN+U single point with electric field gradients (58 atoms, 80 k-points, spin-polarised): 9.8 min on 16 vCPUs (Intel Xeon)."]}}